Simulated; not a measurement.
{"formula": "Rb2K3TlF6", "space_group": "C2/m", "property": "band gap", "method": {"name": "HSE06, without phonons or spin–orbit coupling, but for the values that name the coupling", "program": "dft", "known_error": "In our tests on ten halides of Tl or Pb, HSE06 without spin–orbit coupling missed the measured gap by 0.3 eV on average, either way."}, "notes": ["The change that spin–orbit coupling makes to the gap is from HSE06 made self-consistent with it.", "In our tests on five halides of Tl or Pb, HSE06's gap with the coupling was 0.4 to 1.0 eV narrower than the measured one.", "Coordinates of k are in the reciprocal axes of the conventional cell."], "structure": {"cell": {"a": 16.856, "b": 3.854, "c": 7.754, "beta": 103.48}, "sites": [["Rb", "4i", 0.3336, 0, 0.1679], ["K", "2a", 0, 0, 0], ["K", "4i", 0.3341, 0, 0.6664], ["Tl", "2c", 0, 0, 0.5], ["F", "4i", 0.1631, 0, 0.0917], ["F", "4i", 0.1691, 0, 0.5738], ["F", "4i", 0.4967, 0, 0.7578]], "relaxed_in": "r²SCAN", "starting_structure": "a calculated one from the Alexandria database"}, "values": {"band_gap_eV": 5.3, "gap_type": "direct", "valence_top_at": "zone-boundary point k = (0.5, 0.5, −0.5)", "conduction_bottom_at": "zone-boundary point k = (0.5, 0.5, −0.5)", "least_direct_gap_eV": 5.3, "band_gap_with_spin_orbit_eV": 5.04, "least_direct_gap_with_spin_orbit_eV": 5.04}, "ground_state": {"method": "r²SCAN", "program": "dft", "energy_above_hull_meV_per_atom": 12, "band_gap_eV": 4.56, "band_gap_with_spin_orbit_eV": 4.28, "magnetic_order": "none"}, "notes_on_the_results": {"notes": ["The conduction bands are as low at the zone-boundary point k = (0.5, 0.5, 0), to within 0.01 eV."]}, "run_times": {"this_property": ["HSE06 single point with band energies, 2 runs (12 atoms, bands at 4 k-points): 10 s (30 k-points) and 12 s (25 k-points) on 16 vCPUs.", "HSE06+SOC single point with band energies (12 atoms, 25 k-points, bands at 4 k-points): 65 s on 16 vCPUs (AMD EPYC).", "Together these used 23 vCPU-minutes."]}}